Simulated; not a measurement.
{"formula": "InAsSe3", "space_group": "C2/m", "property": "point defect", "of": {"defect": "N on Se's site", "site": ["Se", "4i", 0.4313, 0, 0.8148]}, "method": {"name": "r²SCAN+rVV10 supercell at one k-point, searched from several starting structures in PBEsol, corrected for its size, and set against HSE06's band edges", "program": "VASP 6.6.1, with our DFT code for the band edges and the permittivity, and pydefect 0.10.1 for the correction", "known_error": "Twenty-four acceptors' levels were 0.26 eV from measured ones on average, and mostly too deep; formation energies were 0.5 eV off for Schottky and Frenkel pairs, nearly all in halides, and a like calculation of neutral oxygen vacancies was 0.8 eV off."}, "caution": "Some of these results are doubtful; see the notes after them.", "structure": {"cell": {"a": 16.908, "b": 3.679, "c": 10.614, "beta": 117.26}, "sites": [["In", "4i", 0.1568, 0, 0.3894], ["As", "4i", 0.441, 0, 0.2337], ["Se", "4i", 0.1451, 0, 0.9233], ["Se", "4i", 0.3182, 0, 0.4097], ["Se", "4i", 0.4313, 0, 0.8148]], "relaxed_in": "r²SCAN+rVV10", "starting_structure": "a calculated one from the Alexandria database"}, "values": {"host_band_gap_eV": 0.88, "stable_charges": [2, 0, -1], "further_charges_may_be_stable": true, "transition_levels": [{"charges": "+2/0", "above_valence_band_eV": 0.14, "below_conduction_band_eV": 0.74}, {"charges": "0/-1", "above_valence_band_eV": 0.32, "below_conduction_band_eV": 0.56}], "formation_energy_with_fermi_level_at_valence_band_top_eV": {"+3": 2.83, "+2": 2.45, "+1": 2.61, "0": 2.73, "-1": 3.05}, "formation_energy_with_fermi_level_in_mid_gap_eV": 2.61, "growth_for_these_energies": {"favours_the_defect": "most", "chemical_potentials_from_elements_at_0_K_eV": {"N": -1.03, "Se": -0.23}, "in_equilibrium_with": ["the phases into which the crystal would decompose, in its place", "elemental As", "N₂ gas at 1000 K and 1 bar", "solid As₂Se₃ from the Materials Project"]}, "unpaired_electrons": {"+2": 1, "0": 1, "-1": 0}, "capture_of_a_carrier": {"charge_before": 0, "captures": "electron", "zero_phonon_line_eV": 0.56, "relaxation_energy_eV": 0.29, "mean_phonon_energy_meV": 37, "huang_rhys_factor": 7.8, "classical_barrier_to_nonradiative_capture_eV": 0.07, "emission_peak_if_radiative_eV": null, "emission_width_at_300_K_eV": null}}, "ground_state": {"method": "r²SCAN+rVV10", "program": "our DFT code", "energy_above_hull_meV_per_atom": 102, "magnetic_order": "none"}, "notes_on_the_results": {"notes": ["Charges from +3 to −1 were calculated, in a supercell of 50 atoms whose images lie 10.6 Å apart. There, at one mean-value k-point, away from Γ, VASP relaxed 18 defect structures with PBEsol, and then, with r²SCAN+rVV10, the best at each charge that the defect held. A relaxation stops, often at its first step in the second functional, once it is predicted to gain under 4 meV more in the first or 8 meV in the second, and that gain is counted. One that runs out of steps may have up to 50 meV left. The size correction (after Kumagai and Oba) uses a static permittivity of 5.8 to 12.4 by axis, from our DFT code's perturbation theory with r²SCAN. That functional gives this crystal a direct gap of only 0.45 eV, so the permittivity is a rough one, from a coarse k-mesh that avoids the points of high symmetry. Of three sites it is on the one that is lowest at a charge of −1, by 0.45 and 1.19 eV in PBEsol. Its other charges were started only there, and on another site its levels may differ.", "Aligned by the mean electrostatic potential, HSE06's valence-band top lies 0.20 eV below r²SCAN+rVV10's, and its conduction-band bottom 0.29 eV above r²SCAN+rVV10's, whose gap is 0.39 eV with the supercell's settings. Unless it is said below, a deep level stays put while those edges move, so its depth changes by that edge's shift.", "The level (+2/0) takes more than one electron at once, but there the charge +1 lies 0.02 eV higher, so near that a negative U isn't shown.", "At a charge of −1, it has 1 As at 1.76 Å and 2 In at 2.19 Å, where Se had 1 As at 2.44 Å and 2 In at 2.71 Å, and lies 1.2 Å off the site. At a charge of 0, with one unpaired electron and 70% of the atoms' spin on one N, two Se and one As, it has 1 As at 1.74 Å and 2 In at 2.23 Å, where Se had 1 As at 2.44 Å and 2 In at 2.71 Å, and lies 1.4 Å off the site. At a charge of +2, with one unpaired electron and 79% of the atoms' spin on three Se, one N and one As, it has 1 As at 1.74 Å and 2 In at 2.19 Å, where Se had 1 As at 2.44 Å and 2 In at 2.71 Å, and lies 1.3 Å off the site, and one As atom has moved 1.2 Å off its site, and two Se have formed a bond of 2.39 Å.", "At a charge of +1 it or the atoms near it can rearrange, but the best such structure that was found misses being stable by 0.02 eV where it comes nearest: it has 1 Se at 1.91 Å, 1 As at 1.92 Å and 2 In at 2.41 Å, where Se had 1 As at 2.44 Å and 2 In at 2.71 Å, and lies 0.5 Å off the site, and one Se atom has moved 1.9 Å towards the defect's site.", "These energies put the crystal 102 meV per atom above its competing phases of other formulas, so it is taken as level with them, which narrows the chemical potentials' range or fixes them.", "At a charge of 0 the defect can capture an electron from the conduction-band bottom, which frees 0.56 eV. The atoms then move, by 3.8 amu^½ Å in mass-weighted distance, and give 0.29 eV to phonons, so the emission peaks at 0.27 eV. Of that relaxation, 0.07 eV is the correction for the cell's size, mostly for the ions' polarisation beyond it. The motion and its forces are only those within the cell. By the forces that set off that motion, the phonons' mean energy is 37 meV, and so the Huang–Rhys factor is 7.8. That makes the band 0.24 eV wide at half its height in the cold, and 0.31 eV at 300 K. The two states' parabolas cross 0.07 eV up, which is the classical barrier to capture without light. Any error in HSE06's gap passes into these energies. Stiff modes rule the phonons' mean energy, so the Huang–Rhys factor is a lower bound. By these energies so much of what the capture frees goes to phonons that it would hardly give light, so its peak and width are only for information. In our tests in GaN, this method's emission peaks were 0.15 to 0.9 eV too low.", "At a charge of +3 and −1 at least one starting structure didn't settle, or rearranged the whole cell, and is left out. That near the valence-band top, and at so high a charge, (+2/0) may not lie in the gap at all, given the error of the correction for the cell's size.", "These further numbers aren't settled. At a charge of 0 the search for a trapped hole found one that is bound by 0.47 eV, but only 23% of it lies on its leading atom. The distortion that traps the hole costs 0.33 eV, so that its light would peak at 0.08 eV.", "N₂ is taken as no richer than at 1000 K and 1 bar, and all else is at 0 K. No growth is in equilibrium with so unstable a crystal. Its own atoms' chemical potentials are on average 0.10 eV higher than those that are used, and one element's may be many times that, which would shift the formation energies, but not the levels.", "At a charge of +3, where it isn't stable, the last carriers may be the band's own, which only so small a cell holds near the defect. The level (+2/0) lies inside r²SCAN's own valence band, and would leave the gap if it moved with that edge to HSE06's. Only the nearest neighbours are listed, so longer bonds may be left out.", "The remaining notes are on the crystal's structure and ground state.", "In r²SCAN+rVV10, a gap as narrow as this crystal's is often half the real one, or less."]}, "run_times": {"this_property": ["Our DFT code, r²SCAN single point, 2 runs (10 atoms): 11 s (36 k-points) and 21 s (144 k-points) on 4 vCPUs (AMD EPYC).", "Our DFT code, r²SCAN single point with band energies, 2 runs (10 atoms, 81 k-points): 9 s (bands at 52 k-points) and 15 s (bands at 132 k-points) on 16 vCPUs (AMD EPYC).", "Our DFT code, r²SCAN single point with band energies, 3 runs (10 atoms, 81 k-points, bands at 10 k-points): 13 to 17 s each on 4 vCPUs (AMD EPYC), summing to 44 s.", "Our DFT code, HSE06 single point with band energies (10 atoms, 81 k-points, bands at 8 k-points): 4.2 min on 16 vCPUs (AMD EPYC).", "Our DFT code, r²SCAN single point with band energies (10 atoms, 81 k-points, bands at 4 k-points): 19 s on 4 vCPUs (Intel Xeon).", "Our DFT code, r²SCAN DFPT permittivity and Born charges with their ground state (10 atoms, 36 k-points): 2.7 min on 16 vCPUs (AMD EPYC).", "Our DFT code, r²SCAN DFPT Γ-point phonons with their ground state (10 atoms, 36 k-points): 16 min on 16 vCPUs (Intel Xeon).", "pydefect, finite-size charge corrections, 24 runs: 3 s each on 4 vCPUs (AMD EPYC), summing to 72 s.", "Its runs, timed or not, include those on the perfect crystal, and any on an element, but not those behind its hull of competing phases."]}}